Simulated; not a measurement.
{"formula": "GdV2O4", "space_group": "C2", "property": "magnetic ordering temperature, exchange couplings and magnons", "method": {"name": "r²SCAN linear response, with a classical Monte Carlo", "program": "The DFT code and UppASD 6.0.2"}, "notes": ["These values belong to the calculated collinear order, which may well not be the real one, and another order would have others.", "The spins are turned slightly, with all the electrons free to relax, and the energy is mapped on E = −Σ J e·e over pairs of unit vectors, so a positive J favours parallel spins.", "The response leaves out the U with which the crystal was relaxed.", "The model leaves out anisotropy, which can hold a collinear order against a small gain.", "The Curie–Weiss temperature is much rougher than an ordering temperature, and can have the wrong sign where couplings compete.", "A coupling's neighbours are the number of such pairs that an atom of its first site has, on average.", "An element's sites are numbered as they come in the structure.", "The remaining notes are on the crystal's structure and ground state.", "In our tests on oxides, the gap in r²SCAN with a U missed measured ones by 0.5 eV on average, and was about as often too wide as too narrow.", "r²SCAN+U can choose the wrong magnetic order, or give one to a crystal that really has none.", "With a U, an order of the d orbitals can distort a crystal far more than it really does."], "caution": "Some of these results are doubtful; see the notes after them.", "structure": {"cell": {"a": 9.51, "b": 6.943, "c": 6.81, "beta": 134.21}, "sites": [["Gd", "2a", 0, 0, 0], ["Gd", "2b", 0, 0.2473, 0.5], ["V", "4c", 0.0063, 0.6254, 0.7544], ["V", "4c", 0.2478, 0.8696, 0.7538], ["O", "4c", 0.0019, 0.3365, 0.1851], ["O", "4c", 0.0021, 0.9128, 0.3186], ["O", "4c", 0.1827, 0.5818, 0.681], ["O", "4c", 0.1831, 0.6585, 0.1854]], "relaxed_in": "r²SCAN+U (U = 1 eV on V)", "starting_structure": "a calculated one from the Open Quantum Materials Database"}, "values": {"neel_temperature_K": null, "mean_field_temperature_K": null, "curie_weiss_temperature_K": -105, "model_keeps_the_order": false, "magnon_bandwidth_meV": null, "mean_spins_with_what_they_induce_μB": {"Gd2": 6.97, "Gd1": 6.97, "V1": 2.35, "V2": 2.37}, "chief_couplings": [{"pair": "V1–V2", "distance_Å": 2.86, "neighbours": 1, "spins": "parallel", "J_meV": 51.8}, {"pair": "V1–V2", "distance_Å": 2.99, "neighbours": 1, "spins": "opposed", "J_meV": -39.1}, {"pair": "V1–V2", "distance_Å": 3.01, "neighbours": 1, "spins": "opposed", "J_meV": -40.0}, {"pair": "V1–V2", "distance_Å": 3.03, "neighbours": 0.5, "spins": "opposed", "J_meV": -0.08}, {"pair": "V1–V2", "distance_Å": 3.03, "neighbours": 0.5, "spins": "opposed", "J_meV": -0.02}, {"pair": "Gd1–V2", "distance_Å": 3.09, "neighbours": 2, "spins": "opposed", "J_meV": -8.9}, {"pair": "Gd1–V1", "distance_Å": 3.12, "neighbours": 2, "spins": "parallel", "J_meV": -8.6}, {"pair": "Gd2–V1", "distance_Å": 3.12, "neighbours": 2, "spins": "half opposed", "J_meV": -7.2}, {"pair": "V1–V1", "distance_Å": 3.43, "neighbours": 1, "spins": "parallel", "J_meV": 10.1}]}, "ground_state": {"method": "r²SCAN+U", "program": "dft", "energy_above_hull_meV_per_atom": 54, "magnetic_order": "antiferromagnetic", "kind_of_order_is_decided_in_this_method": null}, "notes_on_the_results": {"notes": ["In this calculation it is an insulator.", "All of one atom's couplings add up to: Gd2 −0.12, Gd1 +0.45, V1 +137, V2 +151 meV. In such a sum each counts as positive where it favours this order. The model fades them out between 7 and 14 Å, and each sum is of the faded ones, though the chief couplings are given whole. In the model, parallel spins lie 67 meV per spin above this order, with the structure held.", "Cooled in UppASD, the model ends in a spiral or canted state, 0.87 meV per spin below this order. That gain is 1.8% of the cooled state's energy. In that state the Gd1–V2 pairs at 3.09 Å that are opposed in this order have a mean cosine of −0.22, and the Gd1–V1 pairs at 3.12 Å that are parallel in this order have a mean cosine of −0.10.", "In a classical Monte Carlo (UppASD) the cooled state orders at 316 K, against 557 K in mean field. Since that state isn't the collinear order that was calculated, neither of its temperatures is given as a value. Couplings from small turns may not hold so far from the calculated order, so they suggest only that turning some spins would lower it.", "The response is on a k-mesh of 90 points, with a smearing of 0.05 eV.", "With the same couplings, quantum spins that all had one S would have mean-field and Curie–Weiss temperatures (S + 1)/S times as large as these classical ones. But the model's moments differ in size, and if the real spins do too, no such factor holds.", "The remaining notes are on the crystal's structure and ground state.", "Whether the kind of order is decided isn't given, since it didn't pass our checks.", "The crystal's structure is within 0.1 Å of space group Fddd.", "The crystal's relaxation began in space group I4_1/amd with 14 atoms in the primitive cell, and didn't keep that symmetry.", "Against the structure on which the magnetic orders were first compared, the lowest one's relaxation strains the crystal by up to 3.4% and shifts atoms by up to 0.05 Å."]}, "run_times": {"this_property": ["r²SCAN single point (28 atoms, 48 k-points, spin-polarised, light settings): 72 s on 16 vCPUs (AMD EPYC).", "r²SCAN single point with exchange couplings (28 atoms, 90 k-points, spin-polarised): 22 min on 16 vCPUs (Intel Xeon).", "UppASD, classical Heisenberg Monte Carlo temperature scan with the model's ground state (12 spins and 2,508 couplings per cell, supercells of some thousands of spins): 3.2 min on 2 vCPUs (AMD EPYC).", "Together these used 6.2 vCPU-hours."]}}